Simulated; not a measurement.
{"formula": "MnIn4SnSe8", "space_group": "R3m", "property": "plasma frequency and Fermi velocity", "method": {"name": "r²SCAN+rVV10", "program": "The DFT code and BoltzTraP2 26.3.1", "known_error": "In our tests on 28 metals, its plasma frequencies missed the measured ones by 13% in the median and were mostly too high, most of all in the magnets Fe and FeSn, at 1.7 and 2.6 times the measured."}, "notes": ["BoltzTraP2 interpolated the bands from 80 irreducible k-points. The sums over the Fermi surface are at 300 K, without spin–orbit coupling. The plasma frequency is Drude's, unscreened. All electrons are taken to have one mean free path λ, which isn't calculated. Correlations that make electrons heavier are left out.", "These are the figures of the magnetic order that is given, and can change much with that order.", "The remaining notes are on the crystal's structure and ground state.", "Without a U, r²SCAN+rVV10 can turn an insulating sulfide or selenide with moments into a metal, as r²SCAN did GaV₄S₈ in our tests, though most such metals had no gap in HSE06 either.", "r²SCAN+rVV10 can give a metal moments that are too large, or that the real one lacks, and can choose the wrong order."], "caution": "The crystal's structure or ground state is in some doubt; see the notes after the results.", "structure": {"cell": {"a": 7.978, "c": 19.737}, "sites": [["Mn", "3a", 0, 0, 0], ["In", "3a", 0, 0, 0.3621], ["In", "9b", 0.1544, 0.8456, 0.8291], ["Sn", "3a", 0, 0, 0.5289], ["Se", "3a", 0, 0, 0.2291], ["Se", "3a", 0, 0, 0.7479], ["Se", "9b", 0.155, 0.845, 0.0798], ["Se", "9b", 0.1791, 0.8209, 0.5843]], "relaxed_in": "r²SCAN+rVV10", "starting_structure": "a calculated one from the Alexandria database"}, "values": {"plasma_frequency_eV": 1.69, "rms_fermi_velocity_1e5_m_per_s": 6.09, "resistivity_times_mean_free_path_1e-16_ohm_m2": 108, "lowest_plasma_frequency_eV": 1.68, "highest_plasma_frequency_eV": 1.69, "resistivity_times_mean_free_path_along_best_axis_1e-16_ohm_m2": 106, "resistivity_times_mean_free_path_along_worst_axis_1e-16_ohm_m2": 113, "spin_polarisation_of_current_percent": 47}, "ground_state": {"method": "r²SCAN+rVV10", "program": "dft", "energy_above_hull_meV_per_atom": 38, "magnetic_order": "ferromagnetic"}, "notes_on_the_results": {"notes": ["The plasma frequency is 1.69 eV in the ab plane and 1.68 along c, with a root mean square of 1.69.", "The resistivity times λ is 106 × 10⁻¹⁶ Ω m² in the ab plane and 113 along c, with a harmonic mean of 108.", "The mean plasma frequency is 1.45 eV for the majority spin and 0.87 eV for the minority spin, which add in squares. In these sums the two spins have 0.06 and 0.02 states per eV and atom, with root-mean-square velocities of 5.84 and 7.01 × 10⁵ m/s. With one relaxation time, the current's spin polarisation is 47%, in favour of the majority spin.", "The remaining notes are on the crystal's structure and ground state.", "The crystal's relaxation moved far from the starting structure."]}, "run_times": {"this_property": ["r²SCAN+rVV10 single point with band energies, 3 runs (14 atoms, 8×8×8 k-mesh, spin-polarised): from 40 s (bands at 32 k-points) to 2.5 min (bands at 320 k-points) on 16 vCPUs (AMD EPYC), summing to 4.1 min.", "BoltzTraP2, band interpolation and Boltzmann transport, 2 runs (14 atoms, 8 bands): 4 s (32 irreducible k-points) and 4 s (80 irreducible k-points) on 4 vCPUs (AMD EPYC).", "Together these used 66 vCPU-minutes."]}}